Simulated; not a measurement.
{"formula": "Ge", "space_group": "Fd-3m", "property": "a dopant's or impurity's charge states, levels and formation energy", "of": {"defect": "La on Ge's site"}, "series": ["Guests on Ge's site in Ge (Fd-3m)", "La on Ge's site in different crystals"], "results": {"r²SCAN": {"method": {"name": "r²SCAN supercell at one k-point, searched from several starting structures in PBEsol, corrected for its size, and set against HSE06's band edges, with the energies of the states that are stable or nearly so from a larger supercell of 128 atoms at four k-points", "program": "VASP 6.6.1 for the supercells and the alignment of the band edges, and our DFT code for the host's permittivities, gap in HSE06 and competing phases, with our own scripts for the search, the relaxations and the size correction", "known_error": "As it's run here, 23 levels of single acceptors were 0.20 eV from measured ones on average, or 48% of their mean depth, and mostly too deep. It gave no value for 1 more, which may be the harder ones. For impurities of all sorts it missed our pass mark in Ge, since it lacked over a fifth of the levels and it often mistook the change from one guest to another: 29 levels were 24% of the gap off on average, and mostly too high. The tests of the method as it's run here weren't blind: the calculation, and our rules for which values count, were refined after results on those cases had been seen, though nothing was fitted to them. With earlier builds and no larger supercell, a blind test missed our pass mark on 15 acceptors, whose depths were 0.20 eV from measured ones on average (75% of the mean depth), and mostly too large. Formation energies were checked only for 8 interstitial 3d metals in Si, and were 0.43 eV (16%) from measured ones on average, and mostly too low.", "formation_energies": "They are VASP's, all lowered by 0.03 eV, which is our DFT code's difference from it on single points at a charge of −1, each with its own elements. That is because VASP's PAW files here are lighter."}, "values": {"host_band_gap_in_HSE06_eV": 0.76, "stable_charges": null, "transition_levels": [{"charges": "+1/0", "above_valence_band_eV": null, "below_conduction_band_eV": null}, {"charges": "0/-1", "above_valence_band_eV": null, "below_conduction_band_eV": null}], "formation_energy_with_fermi_level_at_valence_band_top_eV": {"+1": 3.7, "0": null, "-1": 3.98}, "formation_energy_with_fermi_level_in_mid_gap_eV": null, "growth_for_these_energies": {"favours_the_defect": "most", "chemical_potentials_from_elements_at_0_K_eV": {"La": -2.26, "Ge": 0.0}, "in_equilibrium_with": ["solid La₆Ge₁₁ from the Materials Project"]}, "unpaired_electrons": {"+1": 0, "0": 1, "-1": 0}}, "bader_charges": {"method": "Bader's partition of r²SCAN's density in our DFT code, on VASP's structures and spins, in units of e. They are usually much smaller than formal charges.", "by_the_cell's_charge": {"+1": {"guest": 1.48, "atom_that_it_replaces": 0.0, "nearest_neighbours": [{"element": "Ge", "count": 6, "mean_charge": -0.17, "in_the_perfect_crystal": 0.0}]}, "0": {"guest": 1.49, "atom_that_it_replaces": 0.0, "nearest_neighbours": [{"element": "Ge", "count": 6, "mean_charge": -0.2, "in_the_perfect_crystal": 0.0}]}, "−1": {"guest": 1.49, "atom_that_it_replaces": 0.0, "nearest_neighbours": [{"element": "Ge", "count": 7, "mean_charge": -0.22, "in_the_perfect_crystal": 0.0}]}}}, "second_code": {"method": "Our DFT code repeated the stable states in r²SCAN as single points on VASP's structures and spins, with its own PAW files and its own energies of the elements. It then searched each for a lower electronic state, with the spin free and the atoms held. The structures, the band edges, any change in a larger supercell and any hydrogen-like estimate are taken from the first calculation, so those aren't checked.", "search_by_charge": {"+1": "It found no state more than 0.05 eV lower.", "0": "It found no state more than 0.05 eV lower.", "−1": "It found no state more than 0.05 eV lower."}}}, "HSE06": {"method": {"name": "HSE06 supercell at one k-point, with the atoms relaxed from where r²SCAN left them after a search in PBEsol, and corrected for its size, with r²SCAN's changes of energy in a larger supercell of 128 atoms at four k-points", "program": "Our DFT code, after the semilocal runs in VASP 6.6.1, with our own scripts for the search, the relaxations and the size correction", "known_error": "As it's run here, 22 levels of single acceptors were 0.12 eV from measured ones on average, or 29% of their mean depth. It gave no value for 2 more, which may be the harder ones. For impurities of all sorts it missed our pass mark in Ge, since it lacked over a fifth of the levels and it often mistook the change from one guest to another: 30 levels were 24% of the gap off on average, and mostly too high. The tests of the method as it's run here weren't blind: the calculation, and our rules for which values count, were refined after results on those cases had been seen, though nothing was fitted to them."}, "values": {"host_band_gap_eV": 0.76, "stable_charges": null, "transition_levels": [{"charges": "+1/-1", "above_valence_band_eV": null, "below_conduction_band_eV": null}]}}, "DD-RSH-CAM": {"method": {"name": "DD-RSH-CAM supercell at one k-point, with the atoms relaxed from where r²SCAN left them after a search in PBEsol, and corrected for its size, with r²SCAN's changes of energy in a larger supercell of 128 atoms at four k-points", "program": "Our DFT code, after the semilocal runs in VASP 6.6.1, with our own scripts for the search, the relaxations and the size correction", "known_error": "As it's run here, 20 levels of single acceptors were 0.53 eV from measured ones on average, or 122% of their mean depth, and mostly too deep. We count that as a miss. It gave no value for 4 more, which may be the harder ones. For impurities of all sorts it missed our pass mark in Ge, since it lacked over a fifth of the levels and it often mistook the change from one guest to another: 30 levels were 23% of the gap off on average, and mostly too high. The tests of the method as it's run here weren't blind: the calculation, and our rules for which values count, were refined after results on those cases had been seen, though nothing was fitted to them."}, "values": {"host_band_gap_eV": 0.71, "stable_charges": null, "transition_levels": [{"charges": "+1/-1", "above_valence_band_eV": null, "below_conduction_band_eV": null}]}}}, "agreement": "No functional gave this defect settled charges or levels, so there are none to compare.", "explaining_quantities": {"about": "These are for the first supercell, and the charges that came out stable, except those whose energy is only an estimate. Each functional relaxes from the last one's structure, and stops once it's predicted to gain under 8 meV more (16 in r²SCAN, after its first step), so distances may be a few hundredths of an Å off its own minimum, or still the last one's. One k-point can split bonds that should be equal, by as much as 6% for a soft centre in a narrow gap, and so a splitting of that size doesn't show a real distortion. A guest's move off its site may be false too. Orbitals are Kohn–Sham ones at the supercell's one k-point, which misses the band edges, and count from that functional's own valence-band top with no correction for the cell's charge, so they aren't transition levels. The nearest atoms needn't all be bonded.", "host_band_edges_on_r²SCAN's_structure_with_the_mean_potentials_aligned": {"r²SCAN": {"valence_band_top_eV": 0.0, "conduction_band_bottom_eV": 0.39}, "HSE06": {"valence_band_top_eV": -0.14, "conduction_band_bottom_eV": 0.62}}, "host_static_permittivity_in_r²SCAN_principal_values": [17.6, 17.6, 17.6], "r²SCAN": {"moments_and_shares": "within VASP's atomic spheres", "nearest_atoms_of_the_replaced_atom_Å": {"Ge": [2.45, 2.45, 2.46, 2.46]}, "by_charge": {"+1": {"is_settled": false, "nearest_atoms_Å": {"Ge": [2.8, 2.91, 3.01, 3.02, 3.29, 3.32, 3.43, 3.46, 3.5]}, "guest_off_its_site_Å": 1.28, "largest_move_of_a_host_atom_Å": 1.19, "the_cell's_moment_μB": 0, "highest_filled_orbital": {"eV": -0.4, "percent_on_the_guest": 1}, "lowest_empty_orbital": {"eV": 0.5, "percent_on_the_guest": 10}}, "0": {"is_settled": false, "nearest_atoms_Å": {"Ge": [2.82, 2.97, 2.99, 3.01, 3.24, 3.26]}, "guest_off_its_site_Å": 1.25, "largest_move_of_a_host_atom_Å": 1.47, "the_cell's_moment_μB": 1, "moment_on_the_guest_μB": 0.06, "highest_filled_orbital": {"eV": 0.1, "percent_on_the_guest": 9}, "lowest_empty_orbital": {"eV": 0.37, "percent_on_the_guest": 9}}, "-1": {"is_settled": false, "nearest_atoms_Å": {"Ge": [2.81, 2.96, 3.0, 3.05, 3.15, 3.23, 3.41]}, "guest_off_its_site_Å": 1.24, "largest_move_of_a_host_atom_Å": 1.7, "the_cell's_moment_μB": 0, "highest_filled_orbital": {"eV": -0.02, "percent_on_the_guest": 7}, "lowest_empty_orbital": {"eV": 0.91, "percent_on_the_guest": 13}}}}, "HSE06": {"moments_and_shares": "Hirshfeld's and Voronoi's, in our DFT code", "nearest_atoms_of_the_replaced_atom_Å": {"Ge": [2.45, 2.45, 2.46, 2.46]}, "by_charge": {"+1": {"is_settled": false, "nearest_atoms_Å": {"Ge": [2.8, 2.89, 3.03, 3.05, 3.28, 3.31, 3.41, 3.44, 3.47]}, "guest_off_its_site_Å": 1.3, "largest_move_of_a_host_atom_Å": 1.17, "the_cell's_moment_μB": 0, "highest_filled_orbital": {"eV": -0.47, "percent_on_the_guest": 1}, "lowest_empty_orbital": {"eV": 0.84, "percent_on_the_guest": 6}}, "-1": {"is_settled": false, "nearest_atoms_Å": {"Ge": [2.84, 2.98, 3.01, 3.02, 3.14, 3.2, 3.4]}, "guest_off_its_site_Å": 1.26, "largest_move_of_a_host_atom_Å": 1.69, "the_cell's_moment_μB": 0, "highest_filled_orbital": {"eV": -0.02, "percent_on_the_guest": 5}, "lowest_empty_orbital": {"eV": 1.24, "percent_on_the_guest": 12}}}}, "DD-RSH-CAM": {"moments_and_shares": "Hirshfeld's and Voronoi's, in our DFT code", "nearest_atoms_of_the_replaced_atom_Å": {"Ge": [2.45, 2.45, 2.46, 2.46]}, "by_charge": {"+1": {"is_settled": false, "nearest_atoms_Å": {"Ge": [2.82, 2.89, 3.03, 3.04, 3.26, 3.3, 3.39, 3.42, 3.44, 3.48]}, "guest_off_its_site_Å": 1.32, "largest_move_of_a_host_atom_Å": 1.19, "the_cell's_moment_μB": 0, "highest_filled_orbital": {"eV": -0.43, "percent_on_the_guest": 1}, "lowest_empty_orbital": {"eV": 0.77, "percent_on_the_guest": 6}}, "-1": {"is_settled": false, "nearest_atoms_Å": {"Ge": [2.84, 2.98, 3.01, 3.02, 3.12, 3.18, 3.4]}, "guest_off_its_site_Å": 1.29, "largest_move_of_a_host_atom_Å": 1.71, "the_cell's_moment_μB": 0, "highest_filled_orbital": {"eV": -0.01, "percent_on_the_guest": 5}, "lowest_empty_orbital": {"eV": 1.11, "percent_on_the_guest": 12}}}}}, "structure": {"host": {"relaxed_in": "r²SCAN", "relaxed_by": "our DFT code", "origin_choice": 2, "cell": {"a": 5.676}, "sites": [["Ge", "8a", 0.125, 0.125, 0.125]], "starting_structure": "a measured one from the Crystallography Open Database"}, "defect_in_r²SCAN": {"supercell_vectors_Å": [[8.515, -8.515, 0.0], [8.515, 0.0, 8.515], [0.0, -8.515, 8.515]], "the_16_nearest_atoms_from_the_guest_by_charge_Å": {"+1, not settled": [["Ge", 1.95, -2.0, 0.13], ["Ge", -2.03, 1.97, 0.64], ["Ge", 1.32, 0.99, -2.51], ["Ge", -1.05, -1.38, -2.48], ["Ge", 0.11, 2.82, 1.68], ["Ge", -2.88, -0.17, 1.65], ["Ge", 3.04, -0.26, 1.56], ["Ge", 0.2, -3.09, 1.54], ["Ge", 1.52, 1.17, 2.92], ["Ge", -1.23, -1.58, 2.91], ["Ge", -2.67, 2.63, -1.58], ["Ge", 2.91, 2.55, -1.35], ["Ge", -2.62, -2.98, -1.35], ["Ge", 1.58, 4.04, 0.11], ["Ge", -4.11, -1.64, 0.1], ["Ge", 0.14, -0.2, 4.42]], "0, not settled": [["Ge", 1.97, -2.01, 0.18], ["Ge", -1.98, 1.94, 1.06], ["Ge", 1.45, 0.9, -2.46], ["Ge", -0.93, -1.49, -2.44], ["Ge", 0.32, 2.66, 1.81], ["Ge", -2.71, -0.36, 1.79], ["Ge", 3.16, -0.38, 1.63], ["Ge", 0.33, -3.2, 1.62], ["Ge", 1.72, 1.04, 3.06], ["Ge", -2.44, 2.4, -1.33], ["Ge", -1.09, -1.76, 3.05], ["Ge", 3.05, 2.44, -1.27], ["Ge", -2.49, -3.1, -1.27], ["Ge", 1.72, 3.92, 0.2], ["Ge", -3.97, -1.76, 0.2], ["Ge", 0.28, -0.33, 4.51]], "-1, not settled": [["Ge", 1.9, -2.05, 0.2], ["Ge", 1.55, 0.71, -2.42], ["Ge", -0.86, -1.66, -2.34], ["Ge", -1.98, 1.85, 1.4], ["Ge", 0.42, 2.43, 1.96], ["Ge", -2.56, -0.57, 1.88], ["Ge", -2.35, 2.21, -1.11], ["Ge", 3.21, -0.6, 1.74], ["Ge", 1.83, 0.85, 3.2], ["Ge", 0.44, -3.36, 1.72], ["Ge", -1.0, -1.98, 3.17], ["Ge", 3.12, 2.25, -1.15], ["Ge", 1.78, 3.71, 0.33], ["Ge", -2.41, -3.28, -1.15], ["Ge", -3.88, -1.95, 0.32], ["Ge", 0.4, 2.28, -3.92]]}}}, "notes": {"on all the methods": ["Charges from +1 to −1 were calculated, in a supercell of 54 atoms whose images lie 12.0 Å apart. There, at one mean-value k-point, away from Γ, VASP relaxed 50 defect structures with PBEsol, and then, with r²SCAN, the best at each charge that the defect held. A relaxation stops, often at its first step in the second functional, once it is predicted to gain under 4 meV more in the first or 8 meV in the second (16 after its first step), and that gain is counted. One that runs out of steps may have up to 50 meV left. The size correction (after Kumagai and Oba) uses a static permittivity of 17.6. Across a direct gap of only 0.35 eV that permittivity may be too large, and so the correction too small. Of the structures in PBEsol, 36 began from random distortions, at charges of +1, 0 and −1, and two of these came to no usable end. Where PBEsol left other forms near the best there, the lowest few were relaxed in r²SCAN too. Last, two in PBEsol began from the best structure of a nearby charge. That stage, with its finds carried to nearby charges, lowered the first supercell's own state by 0.48 eV at −1.", "At a charge of +1 and −1 the larger supercell changed the energy by far more than is usual, so the two cells may have relaxed to different structures, and the energies and levels there are less sure.", "Only the nearest neighbours are listed, so longer bonds may be left out.", "Every value leaves out spin–orbit coupling, which in r²SCAN narrows the host's gap by 0.09 eV (26%).", "The host was relaxed with its symmetry kept. On a coarser k-mesh that both codes took, VASP's gap with the supercell's PAW files differs from our DFT code's in HSE06 by −0.033 eV (−4.3%), and in DD-RSH-CAM by −0.028 eV (−4.0%).", "DD-RSH-CAM's share of exact exchange comes from the electronic permittivity in r²SCAN, and wasn't made self-consistent. Fitted to the screening in the random-phase approximation on r²SCAN's bands, its inverse range is 1.20 Å⁻¹.", "On r²SCAN's lattice Ge's conduction-band bottom lies at Γ in r²SCAN, and in HSE06 the valleys at Γ and L are level to within 0.01 eV. A shallow donor's estimate takes the mass at Γ, which is much lighter, so it is too shallow.", "The search can still miss a lower structure. In 91 settled defects of a random sample, twelve further random starting structures at each charge that they held lowered the least energy at some Fermi level by over 0.1 eV in 11, in r²SCAN's first supercell. The median of those falls was 0.4 eV (17% of the gap), and the largest 1.9 eV. Counting unstable charges too, 27 of 424 states fell by over 0.1 eV. This record's values include no such further random structures.", "At a charge of −1, the stage with random starts replaced the search's earlier state, for a gain of under 0.5 eV. That earlier state didn't go on to any larger supercell or hybrid, where it could be the lower. ", "To scale any error here, 0.1 eV is 13% of this crystal's gap in HSE06. The tests and other runs of ours that the methods' notes cite mostly used earlier builds of the programs."], "on r²SCAN": ["Aligned by the mean electrostatic potential, HSE06's valence-band top lies 0.14 eV below r²SCAN's, and its conduction-band bottom 0.23 eV above r²SCAN's, whose gap is 0.39 eV with the supercell's settings. Unless it is said below, a deep level stays put while those edges move, so its depth changes by that edge's shift.", "With r²SCAN, VASP also relaxed the states that are stable or nearly so in a larger supercell, of 128 atoms whose images lie 16.1 Å apart, and corrected them likewise. That changed their energies by +1.02 eV at +1 and +0.50 eV at −1. In that cell they and the perfect crystal were last relaxed with four k-points in place of one, which by itself changed their energies by up to 0.47 eV. One more state was run in that cell, but at a charge of 0, a carrier that was held in the first cell didn't stay localised there by our test, which can be too strict, so its energy is less sure. The results include those changes, while the structures are the first cell's. Any other charge takes the change of the nearest one that was repeated. Counting from the valence-band top, the first cell alone gave (+1/0) at 0.40 eV; (0/−1) at 0.41 eV. Not all of that is settled. A still larger cell might move (+1/0), (0/−1) and the formation energy by up to as much again, either way.", "At a charge of −1, it has 7 Ge at 2.81 to 3.41 Å, where Ge had 4 Ge at 2.46 Å, and lies 1.2 Å off the site, and one Ge atom has moved 1.7 Å away from the defect's site. At a charge of 0, with one unpaired electron and 54% of the atoms' spin on four Ge and one La, it has 6 Ge at 2.82 to 3.26 Å, where Ge had 4 Ge at 2.46 Å, and lies 1.3 Å off the site, and one Ge atom has moved 1.5 Å away from the defect's site. At a charge of +1, it has 6 Ge at 2.80 to 3.32 Å, where Ge had 4 Ge at 2.46 Å, and lies 1.3 Å off the site, and one Ge atom has moved 1.2 Å away from the defect's site.", "Where La has a partly filled d or f shell, its levels are less sure, since r²SCAN misplaces such a shell.", "At a charge of 0 the larger supercell gave no usable energy for its lowest state, so that charge's energy and levels aren't settled. That charge may be the lowest in mid-gap, so the energy there isn't settled.", "These numbers aren't settled, and are only for information. The charges that came out stable are +1, 0 and −1. With the Fermi level at the valence-band top, the formation energy came out at 3.83 eV at a charge of 0. Counted from the valence-band top, the runs put the level (+1/0) at 0.14 eV and the level (0/−1) at 0.15 eV. In mid-gap the formation energy came out at 3.60 eV.", "The supercell's shape and volume were held, and the strain around this La reaches its images, so the formation energies may be too high or too low.", "The chemical potentials rest on energies at 0 K in r²SCAN, by our DFT code, of the elements, the host and any competing phases, each relaxed within its symmetry and searched for lower magnetic states in small cells. Those phases were picked from lists of known and predicted crystals by earlier calculations and learned potentials' estimates, so one may have been missed. Unmeasured cells that seem to be only the host with a little of the guest weren't counted.", "The potentials depend on a compound of which our lists have no measured structure. If it isn't really so stable, the defect would usually cost less."], "on HSE06": ["Our DFT code then relaxed the perfect cell and three of the defect's structures in HSE06, on the same lattice. The perfect cell's atoms hardly moved. The valence-band top is the perfect cell's highest level, moved by HSE06's step from its k-point to the true top, and the gap of 0.8 eV is HSE06's by our DFT code.", "The study in r²SCAN has these doubts. At a charge of 0 the larger supercell gave no usable energy for its lowest state, so that charge's energy and levels aren't settled. That charge may be the lowest in mid-gap, so the energy there isn't settled. The hybrid started only from its structures, so a level beside a charge of 0 isn't settled here either.", "At each structure's end our DFT code searched for a lower electronic state, with the net spin free. The atoms were held in that search, so it can miss a state that is lower only once they have moved. For the states that count it found none more than 0.03 eV lower.", "With r²SCAN, VASP also relaxed the states that are stable or nearly so in a larger supercell, of 128 atoms whose images lie 16.1 Å apart, and corrected them likewise. That changed their energies by +1.02 eV at +1 and +0.50 eV at −1. In that cell they and the perfect crystal were last relaxed with four k-points in place of one, which by itself changed their energies by up to 0.47 eV. One more state was run in that cell, but at a charge of 0, a carrier that was held in the first cell didn't stay localised there by our test, which can be too strict, so its energy is less sure. HSE06 wasn't run in that cell, and its energies at those charges are given the same changes. A still larger cell might move a level by up to as much again, either way. Any other charge takes the change of the nearest one that was repeated.", "As the Fermi level rises through the gap, the defect's charge seems to go from +1 to −1. (+1/−1) isn't settled, and came out 0.14 eV above the valence-band top and 0.62 eV below the conduction-band bottom. It takes more than one electron at once, but there the charge 0 lies 0.02 eV higher, so near that a negative U isn't shown.", "Counting from the valence-band top, the study from r²SCAN's energies, in the same gap, has (+1/0) at 0.14 eV; (0/−1) at 0.15 eV. Not all of that study's levels are settled.", "At a charge of −1, it has 7 Ge at 2.84 to 3.40 Å, where Ge had 4 Ge at 2.46 Å, and lies 1.3 Å off the site, and one Ge atom has moved 1.7 Å away from the defect's site. At a charge of +1, it has 7 Ge at 2.80 to 3.41 Å, where Ge had 4 Ge at 2.46 Å, and lies 1.3 Å off the site, and one Ge atom has moved 1.2 Å away from the defect's site.", "The defect's own relaxation in HSE06 gained 0.01 eV at +1, 0.01 eV at 0 and 0.01 eV at −1.", "Where La has a partly filled d or f shell, its levels are less sure, since its starting structures and spins come from semilocal functionals, and a hybrid too can misplace such a shell."], "on DD-RSH-CAM": ["Our DFT code then relaxed the perfect cell and three of the defect's structures in DD-RSH-CAM, on the same lattice. The perfect cell's atoms hardly moved. The valence-band top is the perfect cell's highest level, moved by DD-RSH-CAM's step from its k-point to the true top, and the gap of 0.7 eV is DD-RSH-CAM's by our DFT code. DD-RSH-CAM's share of exact exchange falls from 100% at short range to 6% at long range, which is the inverse of the crystal's electronic permittivity, and is half way between at 0.4 Å.", "The study in r²SCAN has these doubts. At a charge of 0 the larger supercell gave no usable energy for its lowest state, so that charge's energy and levels aren't settled. That charge may be the lowest in mid-gap, so the energy there isn't settled. The hybrid started only from its structures, so a level beside a charge of 0 isn't settled here either.", "At each structure's end our DFT code searched for a lower electronic state, with the net spin free. The atoms were held in that search, so it can miss a state that is lower only once they have moved. For the states that count it found none more than 0.03 eV lower.", "With r²SCAN, VASP also relaxed the states that are stable or nearly so in a larger supercell, of 128 atoms whose images lie 16.1 Å apart, and corrected them likewise. That changed their energies by +1.02 eV at +1 and +0.50 eV at −1. In that cell they and the perfect crystal were last relaxed with four k-points in place of one, which by itself changed their energies by up to 0.47 eV. One more state was run in that cell, but at a charge of 0, a carrier that was held in the first cell didn't stay localised there by our test, which can be too strict, so its energy is less sure. DD-RSH-CAM wasn't run in that cell, and its energies at those charges are given the same changes. A still larger cell might move a level by up to as much again, either way. Any other charge takes the change of the nearest one that was repeated.", "As the Fermi level rises through the gap, the defect's charge seems to go from +1 to −1. (+1/−1) isn't settled, and came out 0.10 eV above the valence-band top and 0.61 eV below the conduction-band bottom. It takes more than one electron at once, but there the charge 0 lies 0.02 eV higher, so near that a negative U isn't shown.", "Counting from the valence-band top, the study from r²SCAN's energies, in HSE06's gap of 0.8 eV, has (+1/0) at 0.14 eV; (0/−1) at 0.15 eV. That puts (+1/0) 0.62 eV and (0/−1) 0.61 eV below HSE06's conduction-band bottom. Not all of that study's levels are settled.", "At a charge of −1, it has 7 Ge at 2.84 to 3.40 Å, where Ge had 4 Ge at 2.46 Å, and lies 1.3 Å off the site, and one Ge atom has moved 1.7 Å away from the defect's site. At a charge of +1, it has 9 Ge at 2.82 to 3.44 Å, where Ge had 4 Ge at 2.46 Å, and lies 1.3 Å off the site, and one Ge atom has moved 1.2 Å away from the defect's site.", "The defect's own relaxation in DD-RSH-CAM gained 0.03 eV at +1, 0.02 eV at 0 and 0.02 eV at −1.", "Where La has a partly filled d or f shell, its levels are less sure, since its starting structures and spins come from semilocal functionals, and a hybrid too can misplace such a shell."]}, "run_times": ["HSE06 single point, with a search for lower states, in our DFT code (54 atoms): 136 s on 8 vCPUs (AMD EPYC).", "HSE06 relaxation, with a search for lower states, in our DFT code (54 atoms): 59 s on 8 vCPUs (AMD EPYC).", "HSE06 band edges of the host in our DFT code (2 atoms): 6 s on 16 vCPUs (AMD EPYC).", "HSE06 relaxation, with a search for lower states, in our DFT code, 3 runs (54 atoms): 13 to 30 s each on one H200.", "DD-RSH-CAM single point, with a search for lower states, in our DFT code (54 atoms): 165 s on 8 vCPUs (AMD EPYC).", "DD-RSH-CAM relaxation, with a search for lower states, in our DFT code (54 atoms): 87 s on 8 vCPUs (AMD EPYC).", "DD-RSH-CAM band edges of the host in our DFT code (2 atoms): 5 s on 16 vCPUs (AMD EPYC).", "DD-RSH-CAM relaxation, with a search for lower states, in our DFT code, 3 runs (54 atoms): 24 to 27 s each on one H200.", "HSE06 single point of a reference in our DFT code, 2 runs (2 to 4 atoms): 16 to 62 s each on 8 vCPUs (AMD EPYC).", "r²SCAN single point, with a search for lower states, in our DFT code, 4 runs (54 atoms): 27 to 113 s each on 8 vCPUs (AMD EPYC, Intel Xeon).", "r²SCAN single point of a reference in our DFT code, 2 runs (2 to 4 atoms): 4 to 9 s each on 8 vCPUs (AMD EPYC, Intel Xeon)."]}